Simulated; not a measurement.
{"formula": "Ba2CoO4", "space_group": "P2_1/c", "property": "infrared spectrum", "method": {"name": "r²SCAN+U (U = 2.3 eV on Co), from the harmonic vibrations at Γ and the Born charges, with those charges from Berry phases, and with the electronic permittivity in HSE06", "program": "dft", "known_error": "In our tests of r²SCAN on 200 measured infrared and Raman lines of 41 crystals, half of the frequencies were within 1.6% and nine in ten within 7%, soft ones worst, but no intensity was compared with a measurement; none of those tests was on a magnet."}, "notes": ["In our tests HSE06's electronic permittivity was 5% below the measured one in MnO, and 7 to 25% below PBEsol+U's in four oxides.", "By symmetry, the optical modes are 21Ag + 21Bg, seen in Raman spectra alone; and 20Au + 19Bu, seen in infrared spectra alone.", "Only a few kinds of bond are examined in naming a mode's motion, so it may also stretch others.", "The lines are at their harmonic, transverse frequencies. Stability away from Γ wasn't calculated. Intensities are areas, averaged over directions and for a mole of the formula as it's written. A relative one has the largest as 100, and is null where symmetry forbids the line. Brackets give the direction of the field that is absorbed. Only the main shares of the kinetic energy are given.", "The remaining notes are on the crystal's structure and ground state.", "In our tests on oxides, the gap in r²SCAN with a U missed measured ones by 0.5 eV on average, and was about as often too wide as too narrow.", "r²SCAN+U can choose the wrong magnetic order, or give one to a crystal that really has none."], "caution": "Some of these results are doubtful; see the notes after them.", "structure": {"cell": {"a": 5.993, "b": 7.627, "c": 11.764, "beta": 117.89}, "sites": [["Ba", "4e", 0.0395, 0.0039, 0.3085], ["Ba", "4e", 0.3195, 0.1518, 0.0802], ["Co", "4e", 0.3369, 0.7233, 0.0813], ["O", "4e", 0.1382, 0.6729, 0.6379], ["O", "4e", 0.2348, 0.683, 0.4233], ["O", "4e", 0.2964, 0.0076, 0.5754], ["O", "4e", 0.3397, 0.2198, 0.821]], "relaxed_in": "r²SCAN+U (U = 2.3 eV on Co)", "starting_structure": "a calculated one from the Materials Project"}, "values": {"infrared_active_lines": 39, "strongest_line_cm-1": 632, "its_intensity_km_per_mol": 693, "total_intensity_km_per_mol": 4011, "highest_polar_longitudinal_frequency_cm-1": 737, "lines": [{"frequency_cm-1": 48, "symmetry": "Bg", "relative_intensity": null, "raman_active": true, "kinetic_energy": "Ba 78%, O 17%"}, {"frequency_cm-1": 52, "symmetry": "Au (∥ b)", "relative_intensity": 0, "raman_active": false, "kinetic_energy": "Ba 75%, O 18%"}, {"frequency_cm-1": 54, "symmetry": "Ag", "relative_intensity": null, "raman_active": true, "kinetic_energy": "Ba 63%, O 29%"}, {"frequency_cm-1": 57, "symmetry": "Bu (⊥ b)", "relative_intensity": 3, "raman_active": false, "kinetic_energy": "Ba 70%, O 16%"}, {"frequency_cm-1": 67, "symmetry": "Au (∥ b)", "relative_intensity": 0, "raman_active": false, "kinetic_energy": "Ba 84%"}, {"frequency_cm-1": 68, "symmetry": "Ag", "relative_intensity": null, "raman_active": true, "kinetic_energy": "Ba 80%, O 19%"}, {"frequency_cm-1": 73, "symmetry": "Bg", "relative_intensity": null, "raman_active": true, "kinetic_energy": "Ba 97%"}, {"frequency_cm-1": 74, "symmetry": "Ag", "relative_intensity": null, "raman_active": true, "kinetic_energy": "Ba 85%"}, {"frequency_cm-1": 75, "symmetry": "Bu (⊥ b)", "relative_intensity": 16, "raman_active": false, "kinetic_energy": "Ba 58%, O 33%"}, {"frequency_cm-1": 84, "symmetry": "Au (∥ b)", "relative_intensity": 0, "raman_active": false, "kinetic_energy": "Ba 94%"}, {"frequency_cm-1": 86, "symmetry": "Ag", "relative_intensity": null, "raman_active": true, "kinetic_energy": "Ba 92%"}, {"frequency_cm-1": 86, "symmetry": "Bg", "relative_intensity": null, "raman_active": true, "kinetic_energy": "Ba 83%"}, {"frequency_cm-1": 93, "symmetry": "Bg", "relative_intensity": null, "raman_active": true, "kinetic_energy": "Ba 80%"}, {"frequency_cm-1": 93, "symmetry": "Ag", "relative_intensity": null, "raman_active": true, "kinetic_energy": "Ba 87%"}, {"frequency_cm-1": 99, "symmetry": "Au (∥ b)", "relative_intensity": 1, "raman_active": false, "kinetic_energy": "Ba 81%, O 17%"}, {"frequency_cm-1": 99, "symmetry": "Bu (⊥ b)", "relative_intensity": 3, "raman_active": false, "kinetic_energy": "Ba 94%"}, {"frequency_cm-1": 101, "symmetry": "Ag", "relative_intensity": null, "raman_active": true, "kinetic_energy": "Ba 84%"}, {"frequency_cm-1": 107, "symmetry": "Au (∥ b)", "relative_intensity": 0, "raman_active": false, "kinetic_energy": "Ba 95%"}, {"frequency_cm-1": 111, "symmetry": "Bu (⊥ b)", "relative_intensity": 16, "raman_active": false, "kinetic_energy": "O 54%, Ba 37%"}, {"frequency_cm-1": 114, "symmetry": "Bg", "relative_intensity": null, "raman_active": true, "kinetic_energy": "Ba 75%"}, {"frequency_cm-1": 114, "symmetry": "Ag", "relative_intensity": null, "raman_active": true, "kinetic_energy": "O 48%, Ba 41%"}, {"frequency_cm-1": 118, "symmetry": "Au (∥ b)", "relative_intensity": 0, "raman_active": false, "kinetic_energy": "O 42%, Ba 41%, Co 17%"}, {"frequency_cm-1": 122, "symmetry": "Bg", "relative_intensity": null, "raman_active": true, "kinetic_energy": "Ba 51%, O 40%"}, {"frequency_cm-1": 128, "symmetry": "Bu (⊥ b)", "relative_intensity": 24, "raman_active": false, "kinetic_energy": "O 48%, Ba 35%, Co 17%"}, {"frequency_cm-1": 133, "symmetry": "Au (∥ b)", "relative_intensity": 7, "raman_active": false, "kinetic_energy": "O 79%", "motion": "turns CoO₄ groups"}, {"frequency_cm-1": 140, "symmetry": "Bu (⊥ b)", "relative_intensity": 6, "raman_active": false, "kinetic_energy": "Ba 83%"}, {"frequency_cm-1": 141, "symmetry": "Ag", "relative_intensity": null, "raman_active": true, "kinetic_energy": "O 51%, Co 33%, Ba 15%", "motion": "shifts CoO₄ groups"}, {"frequency_cm-1": 146, "symmetry": "Bg", "relative_intensity": null, "raman_active": true, "kinetic_energy": "Ba 58%, O 28%"}, {"frequency_cm-1": 147, "symmetry": "Ag", "relative_intensity": null, "raman_active": true, "kinetic_energy": "O 78%", "motion": "turns CoO₄ groups"}, {"frequency_cm-1": 154, "symmetry": "Bg", "relative_intensity": null, "raman_active": true, "kinetic_energy": "O 67%, Ba 25%", "motion": "turns CoO₄ groups"}, {"frequency_cm-1": 154, "symmetry": "Au (∥ b)", "relative_intensity": 29, "raman_active": false, "kinetic_energy": "O 52%, Co 28%, Ba 19%"}, {"frequency_cm-1": 158, "symmetry": "Bu (⊥ b)", "relative_intensity": 18, "raman_active": false, "kinetic_energy": "O 60%, Ba 30%"}, {"frequency_cm-1": 160, "symmetry": "Bu (⊥ b)", "relative_intensity": 5, "raman_active": false, "kinetic_energy": "O 78%, Ba 18%", "motion": "turns CoO₄ groups"}, {"frequency_cm-1": 160, "symmetry": "Bg", "relative_intensity": null, "raman_active": true, "kinetic_energy": "O 67%, Ba 24%"}, {"frequency_cm-1": 160, "symmetry": "Ag", "relative_intensity": null, "raman_active": true, "kinetic_energy": "O 67%, Co 26%"}, {"frequency_cm-1": 165, "symmetry": "Bu (⊥ b)", "relative_intensity": 26, "raman_active": false, "kinetic_energy": "O 58%, Ba 23%, Co 19%"}, {"frequency_cm-1": 167, "symmetry": "Bg", "relative_intensity": null, "raman_active": true, "kinetic_energy": "O 53%, Co 34%", "motion": "shifts CoO₄ groups"}, {"frequency_cm-1": 171, "symmetry": "Au (∥ b)", "relative_intensity": 29, "raman_active": false, "kinetic_energy": "O 56%, Co 30%", "motion": "shifts CoO₄ groups"}, {"frequency_cm-1": 171, "symmetry": "Ag", "relative_intensity": null, "raman_active": true, "kinetic_energy": "O 43%, Co 35%, Ba 22%", "motion": "shifts CoO₄ groups"}, {"frequency_cm-1": 177, "symmetry": "Bu (⊥ b)", "relative_intensity": 1, "raman_active": false, "kinetic_energy": "O 72%, Co 17%"}, {"frequency_cm-1": 185, "symmetry": "Au (∥ b)", "relative_intensity": 0, "raman_active": false, "kinetic_energy": "O 59%, Co 31%"}, {"frequency_cm-1": 186, "symmetry": "Bg", "relative_intensity": null, "raman_active": true, "kinetic_energy": "O 68%, Co 26%"}, {"frequency_cm-1": 186, "symmetry": "Ag", "relative_intensity": null, "raman_active": true, "kinetic_energy": "O 79%", "motion": "turns CoO₄ groups"}, {"frequency_cm-1": 192, "symmetry": "Bg", "relative_intensity": null, "raman_active": true, "kinetic_energy": "O 68%, Co 29%"}, {"frequency_cm-1": 196, "symmetry": "Au (∥ b)", "relative_intensity": 0, "raman_active": false, "kinetic_energy": "O 86%", "motion": "turns CoO₄ groups"}, {"frequency_cm-1": 264, "symmetry": "Ag", "relative_intensity": null, "raman_active": true, "kinetic_energy": "O 95%", "motion": "bends CoO₄ groups"}, {"frequency_cm-1": 265, "symmetry": "Bu (⊥ b)", "relative_intensity": 0, "raman_active": false, "kinetic_energy": "O 93%", "motion": "bends CoO₄ groups"}, {"frequency_cm-1": 269, "symmetry": "Au (∥ b)", "relative_intensity": 0, "raman_active": false, "kinetic_energy": "O 96%", "motion": "bends CoO₄ groups"}, {"frequency_cm-1": 279, "symmetry": "Au (∥ b)", "relative_intensity": 0, "raman_active": false, "kinetic_energy": "O 93%", "motion": "bends CoO₄ groups"}, {"frequency_cm-1": 281, "symmetry": "Bg", "relative_intensity": null, "raman_active": true, "kinetic_energy": "O 97%", "motion": "bends CoO₄ groups"}, {"frequency_cm-1": 288, "symmetry": "Bu (⊥ b)", "relative_intensity": 17, "raman_active": false, "kinetic_energy": "O 69%, Co 31%", "motion": "bends CoO₄ groups"}, {"frequency_cm-1": 289, "symmetry": "Ag", "relative_intensity": null, "raman_active": true, "kinetic_energy": "O 98%", "motion": "bends CoO₄ groups"}, {"frequency_cm-1": 291, "symmetry": "Bg", "relative_intensity": null, "raman_active": true, "kinetic_energy": "O 90%", "motion": "bends CoO₄ groups"}, {"frequency_cm-1": 293, "symmetry": "Au (∥ b)", "relative_intensity": 1, "raman_active": false, "kinetic_energy": "O 71%, Co 29%", "motion": "bends CoO₄ groups"}, {"frequency_cm-1": 304, "symmetry": "Bu (⊥ b)", "relative_intensity": 15, "raman_active": false, "kinetic_energy": "O 68%, Co 31%", "motion": "bends CoO₄ groups"}, {"frequency_cm-1": 308, "symmetry": "Ag", "relative_intensity": null, "raman_active": true, "kinetic_energy": "O 79%, Co 21%", "motion": "bends CoO₄ groups"}, {"frequency_cm-1": 310, "symmetry": "Au (∥ b)", "relative_intensity": 5, "raman_active": false, "kinetic_energy": "O 80%, Co 19%", "motion": "bends CoO₄ groups"}, {"frequency_cm-1": 311, "symmetry": "Bu (⊥ b)", "relative_intensity": 6, "raman_active": false, "kinetic_energy": "O 81%, Co 19%", "motion": "bends CoO₄ groups"}, {"frequency_cm-1": 315, "symmetry": "Bg", "relative_intensity": null, "raman_active": true, "kinetic_energy": "O 85%", "motion": "bends CoO₄ groups"}, {"frequency_cm-1": 320, "symmetry": "Bg", "relative_intensity": null, "raman_active": true, "kinetic_energy": "O 80%, Co 18%", "motion": "bends CoO₄ groups"}, {"frequency_cm-1": 326, "symmetry": "Ag", "relative_intensity": null, "raman_active": true, "kinetic_energy": "O 79%, Co 20%", "motion": "bends CoO₄ groups"}, {"frequency_cm-1": 333, "symmetry": "Au (∥ b)", "relative_intensity": 17, "raman_active": false, "kinetic_energy": "O 80%, Co 19%", "motion": "bends CoO₄ groups"}, {"frequency_cm-1": 342, "symmetry": "Ag", "relative_intensity": null, "raman_active": true, "kinetic_energy": "O 79%, Co 19%", "motion": "bends CoO₄ groups"}, {"frequency_cm-1": 345, "symmetry": "Bu (⊥ b)", "relative_intensity": 3, "raman_active": false, "kinetic_energy": "O 88%", "motion": "bends CoO₄ groups"}, {"frequency_cm-1": 351, "symmetry": "Bg", "relative_intensity": null, "raman_active": true, "kinetic_energy": "O 84%", "motion": "bends CoO₄ groups"}, {"frequency_cm-1": 595, "symmetry": "Ag", "relative_intensity": null, "raman_active": true, "kinetic_energy": "O 77%, Co 23%", "motion": "stretches Co–O antisymmetrically"}, {"frequency_cm-1": 609, "symmetry": "Bg", "relative_intensity": null, "raman_active": true, "kinetic_energy": "O 77%, Co 23%", "motion": "stretches Co–O antisymmetrically"}, {"frequency_cm-1": 612, "symmetry": "Bu (⊥ b)", "relative_intensity": 86, "raman_active": false, "kinetic_energy": "O 79%, Co 21%", "motion": "stretches Co–O antisymmetrically"}, {"frequency_cm-1": 631, "symmetry": "Au (∥ b)", "relative_intensity": 0, "raman_active": false, "kinetic_energy": "O 77%, Co 23%", "motion": "stretches Co–O antisymmetrically"}, {"frequency_cm-1": 632, "symmetry": "Bu (⊥ b)", "relative_intensity": 100, "raman_active": false, "kinetic_energy": "O 76%, Co 24%", "motion": "stretches Co–O antisymmetrically"}, {"frequency_cm-1": 637, "symmetry": "Ag", "relative_intensity": null, "raman_active": true, "kinetic_energy": "O 76%, Co 24%", "motion": "stretches Co–O antisymmetrically"}, {"frequency_cm-1": 637, "symmetry": "Bg", "relative_intensity": null, "raman_active": true, "kinetic_energy": "O 75%, Co 25%", "motion": "stretches Co–O antisymmetrically"}, {"frequency_cm-1": 650, "symmetry": "Au (∥ b)", "relative_intensity": 70, "raman_active": false, "kinetic_energy": "O 79%, Co 21%", "motion": "stretches Co–O antisymmetrically"}, {"frequency_cm-1": 667, "symmetry": "Ag", "relative_intensity": null, "raman_active": true, "kinetic_energy": "O 75%, Co 25%", "motion": "stretches Co–O antisymmetrically"}, {"frequency_cm-1": 673, "symmetry": "Bu (⊥ b)", "relative_intensity": 21, "raman_active": false, "kinetic_energy": "O 78%, Co 22%", "motion": "stretches Co–O antisymmetrically"}, {"frequency_cm-1": 675, "symmetry": "Au (∥ b)", "relative_intensity": 46, "raman_active": false, "kinetic_energy": "O 79%, Co 21%", "motion": "stretches Co–O antisymmetrically"}, {"frequency_cm-1": 682, "symmetry": "Bg", "relative_intensity": null, "raman_active": true, "kinetic_energy": "O 76%, Co 24%", "motion": "stretches Co–O antisymmetrically"}, {"frequency_cm-1": 708, "symmetry": "Ag", "relative_intensity": null, "raman_active": true, "kinetic_energy": "O 99%", "motion": "stretches Co–O symmetrically"}, {"frequency_cm-1": 710, "symmetry": "Bg", "relative_intensity": null, "raman_active": true, "kinetic_energy": "O 98%", "motion": "stretches Co–O symmetrically"}, {"frequency_cm-1": 712, "symmetry": "Bu (⊥ b)", "relative_intensity": 2, "raman_active": false, "kinetic_energy": "O 97%", "motion": "stretches Co–O"}, {"frequency_cm-1": 713, "symmetry": "Au (∥ b)", "relative_intensity": 5, "raman_active": false, "kinetic_energy": "O 97%", "motion": "stretches Co–O"}]}, "ground_state": {"method": "r²SCAN+U", "program": "dft", "energy_above_hull_meV_per_atom": 0, "magnetic_order": "antiferromagnetic"}, "notes_on_the_results": {"notes": ["The second strongest line, at 612 cm⁻¹, is 86% as strong as the strongest, so a small error could make them change places.", "The Born charges, as means over directions and each element's atoms, are 2.89 for Ba, 2.25 for Co and −2.01 for O. A line's dipole needn't follow from the mean Born charges, since their principal values run from 2.34 to 3.46 for Ba and from −3.28 to −1.12 for O."]}, "run_times": {"this_property": ["r²SCAN+U finite-difference Γ-point phonons with their ground state (56 atoms, 24 k-points, spin-polarised): 34 min on 16 vCPUs (AMD EPYC).", "r²SCAN+U single point with Berry-phase polarisation, 43 runs (56 atoms, 36 k-points, spin-polarised): 8.2 to 23 min each on 16 vCPUs (AMD EPYC), summing to 13 h.", "HSE06 single point (56 atoms, 9 k-points, spin-polarised): 2.0 min on 16 vCPUs (AMD EPYC).", "HSE06 DFPT permittivity and Born charges with their ground state (56 atoms, 9 k-points, further k-points of its own for the field's response, spin-polarised): 24 min on 32 vCPUs (AMD EPYC).", "Together these used 235 vCPU-hours."]}}